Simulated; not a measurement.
{"formula": "Y3RhPt2Zn2Sn", "space_group": "Amm2", "property": "Bader charges", "method": {"name": "r²SCAN, with Bader's analysis of the density", "program": "our DFT code", "known_error": "In our tests on over 100 crystals, our DFT code's and VASP's mean charges of an element differed by 0.01 e in the median, and by about 0.3 e at most, in perchlorates, where our DFT code's match a calculation with all the electrons."}, "notes": ["A Bader charge is not an oxidation state: in a salt it's usually smaller, and in an alloy it also counts how the atoms share the space.", "Our own script averages the atoms' charges, and gives any maximum of the density on a bond between two like atoms of a non-metal or metalloid to those atoms.", "Electrons between the atoms, as in an electride, count as an atom's unless the density has a maximum there.", "The values leave out spin–orbit coupling."], "values": {"mean_charges_e": {"Y": 1.74, "Rh": -1.28, "Pt": -1.85, "Zn": -0.07, "Sn": -0.08}, "mean_basin_volumes_Å3": {"Y": 15.0, "Rh": 22.4, "Pt": 28.2, "Zn": 16.9, "Sn": 22.8}}, "structure": {"cell": {"a": 3.848, "b": 12.785, "c": 7.341}, "sites": [["Y", "2a", 0, 0, 0], ["Y", "4d", 0, 0.2067, 0.4009], ["Rh", "2a", 0, 0, 0.6156], ["Pt", "4e", 0.5, 0.1672, 0.1035], ["Zn", "4e", 0.5, 0.1268, 0.728], ["Sn", "2b", 0.5, 0, 0.3642]], "relaxed_in": "r²SCAN", "starting_structure": "a calculated one from the Open Quantum Materials Database"}, "ground_state": {"method": "r²SCAN", "program": "our DFT code", "energy_above_hull_meV_per_atom": 31, "magnetic_order": "none"}, "run_times": {"this_property": ["Our DFT code, r²SCAN single point with Bader charges (9 atoms, 540 k-points): 54 s on 4 vCPUs (AMD EPYC)."]}}